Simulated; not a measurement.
{"formula": "SrLa2Au3", "space_group": "P4/mmm", "property": "Bader charges", "method": {"name": "r²SCAN, with Bader's analysis of the density", "program": "our DFT code", "known_error": "In our tests on over 100 crystals, our DFT code's and VASP's mean charges of an element differed by 0.01 e in the median, and by about 0.3 e at most, in perchlorates, where our DFT code's match a calculation with all the electrons."}, "notes": ["A Bader charge is not an oxidation state: in a salt it's usually smaller, and in an alloy it also counts how the atoms share the space.", "Our own script averages the atoms' charges, and gives any maximum of the density on a bond between two like atoms of a non-metal or metalloid to those atoms.", "Electrons between the atoms, as in an electride, count as an atom's unless the density has a maximum there.", "The values leave out spin–orbit coupling."], "values": {"mean_charges_e": {"Sr": 1.35, "La": 1.51, "Au": -1.46}, "mean_basin_volumes_Å3": {"Sr": 20.4, "La": 22.4, "Au": 32.9}}, "structure": {"cell": {"a": 3.793, "c": 11.397}, "sites": [["Sr", "1a", 0, 0, 0], ["La", "2g", 0, 0, 0.3331], ["Au", "1d", 0.5, 0.5, 0.5], ["Au", "2h", 0.5, 0.5, 0.1843]], "relaxed_in": "r²SCAN", "starting_structure": "a calculated one from the Alexandria database"}, "ground_state": {"method": "r²SCAN", "program": "our DFT code", "energy_above_hull_meV_per_atom": 46, "magnetic_order": "none"}, "run_times": {"this_property": ["Our DFT code, r²SCAN single point with Bader charges (6 atoms, 486 k-points): 18 s on 4 vCPUs (AMD EPYC)."]}}